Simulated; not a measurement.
{"property": "binding of a point defect to a dislocation", "host": "Si", "host_structure": "diamond-cubic", "dislocation": "90° Shockley partial", "burgers_vector": "1/6⟨112⟩, 2.22 Å long", "line": "⟨110⟩", "glide_plane": "{111}", "form": "glide set, with the single-period reconstruction, which in r²SCAN lies 0.06 eV/Å above the lowest form found", "defect": "Sb in place of Si", "series": ["Substitutes for Si, and its vacancy, at the 90° Shockley partial (single period) in Si, by defect", "Sb in place of Si at the dislocations of Si, by dislocation", "Substitutional Sb at the 90° Shockley partial (single period) in diamond-cubic elements, by host"], "definition": "The defect's energy in the perfect crystal less that at its best place found at the core, each over the same cell without it, so that a positive value means attraction. The defect is defined by the atoms added and removed, and may take any shape. The main value has the Fermi level at the middle of each method's own gap, and on each side the charge that HSE06 makes stable there, among those found. The cores' own bands keep their filling.", "cell": "A periodic cell of 576 atoms, 15.4 Å long along the line, has two straight dislocations of opposite sign, joined by a ribbon of intrinsic stacking fault. Each lies 19 Å from the nearest other, and the cell was strained to cancel its mean stress, except along the line. One dislocation takes the defect.", "method": "Plane-wave PAW DFT in our DFT code, at 0 K, with no vibrations or spin–orbit coupling. Every run has a cutoff of 330 eV (the middle of its fade, and below the program's default for many elements) and Gaussian smearing of 0.01 eV. r²SCAN relaxed the structures, at its own lattice. The values in HSE06 and a dielectric-dependent r²SCAN hybrid (8.5% exact exchange, which is 1/ε∞ in r²SCAN) are single points on those. Each supercell's energy follows our DFT code's search for lower electronic states, magnetic ones included. The reference is a perfect supercell of 576 atoms with the same length along the line. Forces are under 0.02 eV/Å, at the k-point (¼, ¼, ¼). Charged cells have Kumagai and Oba's correction, with r²SCAN's static permittivity (a mean of 11.7), and the two cells are aligned by the potential at the atoms farthest from the cores. A charge counts only where our own test finds its carriers bound to the defect, and not spread through the cell or along a core. A carrier that only a hybrid's own relaxation would trap is missed.", "search": "At the core the learned potential PET-MAD made 64 relaxations, from unlike sites and from random leaps. At each charge of the main search another learned potential relaxed 43 starts. DFT relaxed 18 structures: the lowest of those and some sites picked for their strain or bonding, and at other charges its own lowest and some with a bond opened. The perfect crystal was searched likewise, with 3 in DFT.", "known_errors": "This kind of calculation missed its small check against measurements. In Si, r²SCAN binds neutral O 44% and neutral B 90% more strongly than measured, and neutral Au 53% more weakly, though measurements average over sites. A weaker check of sites, mostly against images of nitride alloys, passed with 9 of 10: in eight cases in GaN, AlN and diamond (four from one experiment) r²SCAN puts the solute on the observed side of the core, as its size alone would, and in GaN it picks the dislocation that gathers more Al, but not the one that gathers more Mg. Binding energies in other hosts, and the charge levels, are unchecked. In 15 repeats, a cell with 1.8 times the atoms changed r²SCAN's binding by 0.025 eV (3%) on average, and by up to 0.08 eV (20%) for a charged dopant in GaAs. In 5, a longer line changed it by 0.016 eV (1%) on average. In 29 random cases, two searches from different seeds, one twice as wide and neither with exchanges of atoms, gave main values within 0.05 eV in 25. For a vacancy and an interstitial in SiC they differed by 0.6 and 0.7 eV (19 and 66%). In 6 cases the energy at some charge differed by over 0.1 eV, so the other charges and the levels are less sure. On 67 bindings in 14 semiconductors, r²SCAN in VASP differed by 0.024 eV (2%) on average, and at most by 0.18 eV (43%), for Cu in InP. That leaves out five in which VASP ended in another spin state, and those in which it gave no value. In 58 tests of r²SCAN, PBEsol and RPBE on small cells, these settings gave forces within 0.5% of those at 600 eV with the default cores.", "charge": {"at_the_core": 1, "in_the_perfect_crystal": 1}, "binding_energy_eV": {"r²SCAN": 0.3, "HSE06": 0.28, "dielectric-dependent r²SCAN hybrid": 0.29}, "agreement": "All find attraction. They span 0.02 eV, or 7% of their mean size.", "by_charge": {"+1": {"r²SCAN at the core": "4 Si at 2.57–2.66 Å, 0.0 μB", "r²SCAN in the perfect crystal": "4 Si at 2.56 Å, 0.0 μB", "binding_eV": {"r²SCAN": 0.3, "HSE06": 0.28}}, "0": {"r²SCAN at the core": "4 Si at 2.54–2.73 Å, 1.0 μB", "r²SCAN in the perfect crystal": "leaves electrons in a band"}, "−1": {"r²SCAN at the core": "4 Si at 2.55–2.78 Å, 0.0 μB", "r²SCAN in the perfect crystal": "leaves electrons in a band"}, "−3": {"r²SCAN at the core": "leaves electrons in a band", "r²SCAN in the perfect crystal": "not calculated"}}, "charge_levels": {"about": "Transitions between the charges that count, in eV above the perfect crystal's valence edge, so with no shallow, hydrogen-like ones. HSE06 has only the charges that r²SCAN makes stable in or near its gap, at the core or in the crystal. The core's are given only within the window in which the clean core stays neutral, as judged by the clean array's bands and by opening a bond to trap two carriers.", "r²SCAN": {"crystal's_gap": 0.77, "in_the_perfect_crystal": "none found", "window": [0.08, 0.59], "at_the_core": {"+1/0": 0.53}, "binding_eV_with_the_Fermi_level_at_the_window's_ends": [0.3, 0.36]}, "HSE06": {"crystal's_gap": 1.15, "in_the_perfect_crystal": "none found", "window": [0.1, 0.98], "at_the_core": {"+1/0": 0.84, "0/−1": 0.91}, "binding_eV_with_the_Fermi_level_at_the_window's_ends": [0.28, 0.48]}}, "by_place": {"about": "r²SCAN's binding at each unlike place that it relaxed, with the charge +1 there and in the perfect crystal.", "columns": ["x from the core's middle (Å)", "y", "the clean site's volume (% over the crystal's)", "nearest atoms", "binding (eV)"], "rows": [[0.6, 3.4, 6.3, "4 Si at 2.57–2.66 Å", 0.3], [-1.7, 2.7, 5.6, "4 Si at 2.58–2.65 Å", 0.22], [1.9, 2.7, 4.8, "4 Si at 2.57–2.63 Å", 0.2], [-1.0, -0.5, 0.0, "4 Si at 2.52–2.66 Å", 0.14], [-2.1, 0.4, 1.1, "4 Si at 2.52–2.63 Å", 0.13], [-8.3, 9.9, 0.0, "4 Si at 2.56 Å", 0.0, "between the dislocations"], [-0.5, -3.7, -6.1, "4 Si at 2.51–2.55 Å", -0.2]]}, "structures_in_r²SCAN": {"about": "Of the main states. Atoms are given in Å from the guest, with z along the line, and at the core y normal to {111}. The crystal's nearest neighbours are 2.36 Å apart. A Löwdin charge depends on its basis, and suits only a comparison of the two places.", "clean_core": {"period_ang": 3.85, "in_7.70_ang_of_line": {"rings_of_3_4_5_or_7_atoms": {"5": 2, "7": 6}, "atoms_without_their_four_usual_neighbours": {}}, "shortest_and_longest_bonds_ang": {"Si–Si": [2.31, 2.45]}, "least_and_greatest_bond_angle_deg": [97, 134]}, "at_the_core": {"ang_from_the_core's_middle": 3.5, "side": "away from the extra half-plane (stretched)", "clean_site's_Voronoi_volume_percent_over_the_crystal's": 6.3, "clean_site's_neighbours": {"Si": 4}, "electron's_potential_energy_at_the_clean_site_over_the_far_atoms'_eV": -0.33, "nearest_atoms": "4 Si at 2.57–2.66 Å", "ang_off_its_site": 0.03, "host_atoms_that_moved_over_0.3_bonds": 0, "Lowdin_charge_e": 0.31, "moment_added_to_the_cell_muB": 0.0, "charge_correction_eV": 0.06, "atoms": ["Sb 0.00 0.00 0.00", "Si 1.35 -0.78 -2.05", "Si 0.01 2.62 -0.04", "Si 1.36 -0.77 2.12", "Si -2.53 -0.77 -0.21", "Si 1.65 -3.09 -1.56", "Si 0.01 0.02 3.88", "Si 0.01 0.02 -3.90", "Si -3.48 0.12 1.77", "Si -1.13 3.30 1.91", "Si 3.52 0.17 -1.93", "Si -1.13 3.30 -2.01", "Si 2.28 3.33 -0.03", "Si 3.53 0.17 1.95", "Si 0.62 -3.97 0.45", "Si -3.48 0.13 -2.16", "Si -2.70 -3.11 -0.53", "Si 1.65 -3.11 2.34"]}, "in_the_perfect_crystal": {"nearest_atoms": "4 Si at 2.56 Å", "ang_off_its_site": 0.0, "host_atoms_that_moved_over_0.3_bonds": 0, "Lowdin_charge_e": 0.34, "moment_added_to_the_cell_muB": 0.0, "charge_correction_eV": 0.07, "atoms": ["Sb 0.00 0.00 0.00", "Si 1.21 -0.85 -2.09", "Si 1.21 -0.85 2.09", "Si -2.41 -0.85 0.00", "Si 0.00 2.56 0.00", "Si -0.01 0.01 3.90", "Si -0.01 0.01 -3.90", "Si -3.37 0.01 1.96", "Si -3.37 0.01 -1.96", "Si -2.24 -3.19 0.00", "Si 1.12 -3.19 -1.94", "Si 3.39 0.01 1.94", "Si 1.12 -3.20 1.94", "Si 3.39 0.01 -1.94", "Si -1.13 3.18 1.96", "Si -1.13 3.18 -1.96", "Si 2.27 3.18 0.00"]}}, "run_times": ["r²SCAN relaxation of the host alone in the dipole's cell, with a search for lower electronic states, in our DFT code (576 atoms): 340 s on 32 vCPUs (AMD EPYC).", "a search of a defect's sites and shapes, with the learned potential PET-MAD, 2 runs (576 atoms): 154 to 232 s each on 16 vCPUs (AMD EPYC).", "r²SCAN relaxation of the defect in the dipole's cell, with a search for lower electronic states, in our DFT code, 18 runs (576 atoms): 26 to 151 s each on one H100.", "relaxations with a learned potential, and not DFT, 7 runs (576 atoms): 4 to 10 s each on one shared H100.", "HSE06 single point of the defect in the dipole's cell, with a search for lower electronic states, in our DFT code, 3 runs (576 atoms): 47 to 51 s each on one H100.", "HSE06 single point of the host alone in the dipole's cell, with a search for lower electronic states, in our DFT code (576 atoms): 47 s on one H200.", "r²SCAN relaxation of carriers that the clean core traps, in the dipole's cell, with a search for lower electronic states, in our DFT code, 2 runs (576 atoms): 328 to 1,663 s each on 32 vCPUs (AMD EPYC).", "dielectric-dependent r²SCAN hybrid single point of the defect in the dipole's cell, with a search for lower electronic states, in our DFT code (576 atoms): 63 s on one H100.", "dielectric-dependent r²SCAN hybrid single point of the host alone in the dipole's cell, with a search for lower electronic states, in our DFT code (576 atoms): 59 s on one H200.", "r²SCAN relaxation of the host alone in the perfect supercell, with a search for lower electronic states, in our DFT code (576 atoms): 321 s on 32 vCPUs (AMD EPYC).", "r²SCAN relaxation of the defect in the perfect supercell, with a search for lower electronic states, in our DFT code, 3 runs (576 atoms): 315 to 526 s each on 32 vCPUs (AMD EPYC).", "HSE06 single point of the defect in the perfect supercell, with a search for lower electronic states, in our DFT code (576 atoms): 41 s on one H200.", "HSE06 single point of the host alone in the perfect supercell, with a search for lower electronic states, in our DFT code (576 atoms): 47 s on one H100.", "dielectric-dependent r²SCAN hybrid single point of the defect in the perfect supercell, with a search for lower electronic states, in our DFT code (576 atoms): 63 s on one H200.", "dielectric-dependent r²SCAN hybrid single point of the host alone in the perfect supercell, with a search for lower electronic states, in our DFT code (576 atoms): 56 s on one H200."]}